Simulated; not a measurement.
{"defect": "a vacancy of O", "passivant": "2 H", "place": "0.3 Å into the Si₀.₅Ge₀.₅ from interface 1, strained Si₀.₅Ge₀.₅(001) under SiO₂", "stack": "SiO₂ on strained Si₀.₅Ge₀.₅(001)", "series": ["the passivants of one O vacancy (at O208, a vacancy of O) in a stack of SiO₂ on strained Si₀.₅Ge₀.₅(001), by the passivant", "2 H at the O vacancy of amorphous SiO₂ in a stack of SiO₂ on strained Si₀.₅Ge₀.₅(001), by its depth at interface 1, strained Si₀.₅Ge₀.₅(001) under SiO₂", "2 H, at the vacancy that O208 leaves in a stack of SiO₂ on Si(001) (model 3), and in stacks of the same bonding, by the channel's share of Ge"], "model": "The clean cell has 208 atoms and is 10.9 × 10.9 Å in the plane. It repeats 18 Å of Si₀.₅Ge₀.₅ and 12 Å of amorphous SiO₂, with no vacuum. In the plane the Si₀.₅Ge₀.₅ has r²SCAN's lattice constant of Si (a = 5.444 Å). The alloy is ordered, but its atoms that bond to the film's anions are all Si, and so are those that bear H. Its band edges are those of a 16-atom cell, which in r²SCAN lay within 0.06 eV (about 10% of the gap) of the mean of six random 64-atom ones. The film is one small, fully bonded network of about 2.2 g/cm³, which stands in for the glass. The channel's atoms with one, two and three bonds to O number 2, 5 and 2 at interface 1, and 2, 5 and 0 at interface 2. The cell has the bonds of a model of SiO₂ on Si(001). That is one of 48 networks that were annealed by switching bonds under a model of springs, with six H atoms on chosen sorts of site. The learned potential PET-MAD relaxed the lowest, and r²SCAN chose among eight for a low energy, a clean gap, a small field in the channel and a usual density. The cell was aged until 47 anneals and pushes with PET-MAD proposed nothing that r²SCAN put 0.01 eV lower. r²SCAN then relaxed its atoms and its period. A real interface has many local structures, and this is only one. The disorder of so small a cell leaves a built-in field of about 0.5 V/nm in the film, in HSE06, which shifts its levels with depth.", "method": "Plane-wave PAW DFT in our DFT code, with waves that fade out about a cutoff of 510 eV and end at 561, the one k-point (¼, ¼, ¼) and 0.01 eV of Gaussian smearing. The meta-GGA r²SCAN and the screened hybrid HSE06 each relaxed all the atoms, at a fixed lattice. The learned potential PET-MAD, which knows no charge, relaxed 46 starts of the bare defect and 54 with the passivant, and proposed their forms. Rough neutral single points, and then the relaxed states' orbitals, suggested which charges could be stable with the Fermi level between about -1.6 and 2.5 eV on HSE06's scale below. No charge past ±4 was tried, nor past ±2 in a cell that differs from the clean one only by an O atom or an added H. r²SCAN relaxed the likeliest forms, and any that were built by rule, with the charge +2, +1 or 0 when bare and +2, +1, 0, −1 or −2 with the passivant. In each charge that the bare defect or the passivated one held, it also relaxed any new form among the lowest two that another learned potential found from those forms and 32 or more distortions. For the bare and the passivated defect that search had two rounds, whose starts and forms are counted together, repeats included. The second had more and other distortions, and handed up to twice as many forms to r²SCAN. HSE06 relaxed the lowest of them, and further starts. Each charge's lowest state was then solved again with a free spin and a search for lower electronic states. A charge counts only if it stays at the defect, and its periodic images are removed by this study's own solution of Komsa and Pasquarello's model for layered dielectrics. The single points are only of the charges that HSE06 holds. So small a cell can't show a shallow level. A layer's band edges are calculated apart, in the same functional on a k-mesh, and lined up by the potential at its inner atoms. They are the bulk material's, and lack a thin layer's confinement, though a monolayer's are those of the lone sheet. A crystal's have r²SCAN's shift from spin–orbit coupling, which nothing else has, and a glass's lie in the tails of its bands. No energy has vibrations or temperature.", "known_errors": "Against 10 measured activation energies of H₂'s reaction with dangling bonds and of the H's loss, with zero-point terms, HSE06 was 0.35 eV off on average (16% of their size). That missed our marks, but beat predicting no change between like cases. The others' mean misses were: HISS 0.36 eV (17%), r²SCAN 0.39 eV (18%). At the Si and Ge of a channel, its barriers counted from H₂ in the gas were on average 0.33 eV too low (21%), and its energies to free an H atom 0.48 eV too high (18%). Some of the measured barriers count from H₂ dissolved in the oxide, which could move that first error by 0.1 eV (6%) either way. Those are all in Si, SiGe, SiC or SiO₂, and no other material's, passivant's or step's energy was checked. r²SCAN's anharmonic X–H stretches were on average 2.6% from 12 measured ones, some of them on free surfaces. That failed our check, as it did no better between like cases than predicting no change. Against 10 measured levels of dangling bonds at Si and SiC under SiO₂, HSE06 was 0.58 eV off on average (28% of the gap). That failed our check, as it did no better between like cases than predicting no change. On Si its +1/0 levels were on average 0.31 eV too low (28%), and its 0/−1 levels 0.13 eV too high (12%). On SiC those of a C adatom over a second-layer C, which may not be the measured centre, were 2.01 eV too high (62%). Against 46 measured levels of main-group defects in bulk crystals, placed in the middle of such stacks' channels, HSE06 gave a value for 43, and was 0.13 eV off on average (7% of the gap). That missed our marks, but beat predicting no change between like cases. Against 24 measured levels of transition metals placed likewise, HSE06 was 0.18 eV off on average (13% of the gap). That passed our check. Against 9 measured levels in insulators, which are less surely assigned, HSE06 gave a value for 7, and was 0.54 eV off on average (8% of the insulator's calculated gap), mostly too low. That missed our marks, but beat predicting no change between like cases. Against 36 measured valence offsets at insulators, HSE06 was 0.73 eV off on average (36% of their size), mostly too low. That missed our marks, but beat predicting no change between like cases. HSE06's isotropic hyperfine couplings were a median of 22% from 9 measured ones. That missed our marks, but beat predicting no change between like cases. This stack's HSE06 barrier for electrons from Si₀.₅Ge₀.₅ into amorphous SiO₂, as a mean over its interfaces, is 0.70 eV (23%) under one laboratory's measurement. A 4×4 k-mesh moved r²SCAN's formation energies of seven defects by up to 0.03 eV (about 1%) in a stack on Si that is 12 Å wide, and a Si vacancy's by 0.18 eV (about 5%) in one of 11 Å. The search for forms had one round unless the method says two, and it can miss a lower one, above all in a glass. After one round, a harder search put some charge over 0.1 eV lower in r²SCAN in 18 of 70 random defects, by 0.55 eV on average (19% of those formation energies) and up to 1.3. After two, a third round did so in 8 of 50 others, by 0.47 eV on average (23% of those formation energies) and up to 1.0. A state with fewer than two unpaired electrons had our DFT code's light search for lower electronic states, and its standard one lowered none of 180 such states. In 139 defects, VASP's r²SCAN levels on the same structures differed by 0.02 eV on average (0.8% of the first layer's HSE06 gap). In 73 cases drawn at random, a wider search from another seed found a passivated form over 0.1 eV lower in r²SCAN for 21, by up to 3.44 eV (74% of its binding energy). In 69 cases, VASP's r²SCAN binding energy on the same structures differed by 0.03 eV on average (0.5%).", "notes": ["The lone interstitial: In HSE06's charge +1 it brings the new bonds Si55–H209 and Ge61–H209. In HSE06's charge −1 it brings the new bond Si55–H209.", "Bare: Other charges were tried only in r²SCAN, which gave none that HSE06 took up. This cell can't show a shallow level.", "With the passivant: At a level outside the gap of Si₀.₅Ge₀.₅, one of the two charges would in time give its carrier to those bands. It stays at the defect here, since this thin cell's gap is wider or its own atoms hold it."], "conventions": "Edges, levels and orbitals count from each functional's own valence edge of Si₀.₅Ge₀.₅, where that layer comes nearest to the bare defect, though a lone interstitial inside that layer counts from the edge at its own place. A built-in field makes that edge vary with depth, which moves any energy that changes the charge. A binding energy is what it takes to remove the passivant, and a reaction energy is negative where passivation gives energy off. An energy at an edge or at mid-gap has the Fermi level there in Si₀.₅Ge₀.₅, and each defect in its lowest held charge. Atoms keep their numbers in the clean stack, added ones follow those, and z runs across the layers. Each near atom is at its periodic image nearest the defect, so a bond may cross the cell's edge. An IAO charge is an atom's charge in our DFT code's intrinsic atomic orbitals.", "band_edges_eV": {"HSE06": {"Si₀.₅Ge₀.₅": {"valence": 0.0, "conduction": 0.74}, "amorphous SiO₂": {"valence": -3.99, "conduction": 3.48}}, "HISS": {"Si₀.₅Ge₀.₅": {"valence": 0.0, "conduction": 0.98}, "amorphous SiO₂": {"valence": -4.53, "conduction": 4.01}}, "TASK": {"Si₀.₅Ge₀.₅": {"valence": 0.0, "conduction": 0.72}, "amorphous SiO₂": {"valence": -3.81, "conduction": 4.69}}, "r²SCAN": {"Si₀.₅Ge₀.₅": {"valence": 0.0, "conduction": 0.42}, "amorphous SiO₂": {"valence": -3.38, "conduction": 2.99}}, "G₀W₀ from HSE06, in the bulk crystal, on HSE06's scale, with no like correction to the defect's levels": {"known_error": "G₀W₀'s edges aren't shown to be better than the hybrids'. It has no vertex terms or vibrations, its gap of Si is 1.41 eV, or 26% over the 1.12 measured at room temperature, and a start from r²SCAN made seven crystals' gaps 6 to 15% narrower.", "Si₀.₅Ge₀.₅": {"valence": -0.55, "conduction": 0.43}}}, "binding_energy_eV": {"against 2 free H atoms": {"with both in charge 0": {"HSE06": 4.99, "HISS": 5.19, "r²SCAN": 5.14}, "at the valence edge": {"HSE06": 4.99, "HISS": 5.19, "r²SCAN": 5.14}, "at mid-gap": {"HSE06": 4.99, "HISS": 5.19, "r²SCAN": 5.14}, "at the conduction edge": {"HSE06": 4.99, "HISS": 5.19, "r²SCAN": 5.14}}, "against 2 separate atoms of interstitial H, as found at one place 8.4 Å into the Si₀.₅Ge₀.₅": {"at the valence edge, where HSE06 gives that the charge +1": {"HSE06": 3.11, "r²SCAN": 3.45}, "at mid-gap, where HSE06 gives that the charge −1": {"HSE06": 3.31, "r²SCAN": 3.2}, "at the conduction edge, where HSE06 gives that the charge −1": {"HSE06": 2.57, "r²SCAN": 2.78}}}, "reaction_energy_at_mid-gap_eV": {"exchanging atoms with H₂ molecules": {"HSE06": -0.46, "HISS": -0.66, "r²SCAN": -0.47}}, "effect on the gap of Si₀.₅Ge₀.₅": {"bare, it is neutral across the gap; with the passivant, it is neutral across the gap": ["HSE06", "HISS", "TASK", "r²SCAN"]}, "lowest_held_charges_as_the_Fermi_level_rises_through_that_gap": {"bare": {"HSE06": ["0"], "HISS": ["0"], "TASK": ["0"], "r²SCAN": ["0"]}, "passivated": {"HSE06": ["0"], "HISS": ["0"], "TASK": ["0"], "r²SCAN": ["0"]}}, "charge_transition_levels_eV": {"bare": "No deep level was found.", "passivated": {"+2/+1, which are never the lowest together in HSE06": {"HSE06": -0.09, "HISS": -0.06, "TASK": -0.27, "r²SCAN": -0.22}, "+2/0": {"HSE06": -1.22, "HISS": -1.2, "TASK": -1.66, "r²SCAN": -1.4}, "+1/0, which are never the lowest together in HSE06": {"HSE06": -2.34, "HISS": -2.33, "TASK": -3.05, "r²SCAN": -2.59}}}, "agreement_of_the_functionals": {"spread_of_the_binding_energy_at_mid-gap": "0.20 eV, or 4% of HSE06's binding energy", "all_give_the_reaction_with_the_elements_one_sign": true}, "bare_at_mid-gap_in_HSE06": [{"charge": "0", "net_spin_moment_mu_B": 0, "atoms": [{"atom": "Si99", "bonds_angstrom": {"O190": 1.657, "Si92": 2.361, "Ge91": 2.398, "Si98": 2.613}, "bond_angles_degrees": [99.5, 102.9, 105.4, 107.1, 111.6, 127.8], "iao_charge": 0.58, "iao_charge_in_the_clean_stack": 1.11}, {"atom": "Si98", "bonds_angstrom": {"O203": 1.658, "Ge95": 2.321, "Si90": 2.322, "Si99": 2.613}, "bond_angles_degrees": [96.2, 102.0, 108.2, 109.8, 111.8, 128.6], "iao_charge": 0.58, "iao_charge_in_the_clean_stack": 1.08}], "distances_across_the_defect_angstrom": {"Si99–Si98": 2.61}, "new_bonds_angstrom": {"Si98–Si99": 2.61}, "largest_move_of_a_host_atom_angstrom": {"within 5 Å": 0.28, "beyond": 0.21}, "included_correction_for_periodic_images_eV": 0.0}], "passivated_in_HSE06": [{"charge": "+2", "net_spin_moment_mu_B": 0, "atoms": [{"atom": "H209", "bonds_angstrom": {"O203": 0.983}, "iao_charge": 0.44}, {"atom": "H210", "bonds_angstrom": {"Si98": 1.615}, "iao_charge": -0.14}, {"atom": "Si99", "bonds_angstrom": {"O190": 1.611, "Si92": 2.318, "Ge91": 2.343}, "bond_angles_degrees": [115.2, 116.0, 118.5], "iao_charge": 0.82, "iao_charge_in_the_clean_stack": 1.11}, {"atom": "Si98", "bonds_angstrom": {"H210": 1.615, "O203": 1.801, "Ge95": 2.286, "Si90": 2.3}, "bond_angles_degrees": [99.7, 100.3, 109.0, 109.4, 109.7, 125.4], "iao_charge": 0.61, "iao_charge_in_the_clean_stack": 1.08}], "distances_across_the_defect_angstrom": {"Si99–Si98": 3.4}, "new_bonds_angstrom": {"Si98–H210": 1.61, "O203–H209": 0.98}, "largest_move_of_a_host_atom_angstrom": {"within 5 Å": 0.32, "beyond": 0.19}, "localised_orbitals": [{"eV": 0.05, "spin": "both", "filling": 0.0, "share_on_the_near_atoms": 0.68, "largest_shares": {"Si99": 0.23, "H210": 0.14, "Si98": 0.11, "Si92": 0.04}}], "included_correction_for_periodic_images_eV": 0.25}, {"charge": "+1", "net_spin_moment_mu_B": 1, "atoms": [{"atom": "H209", "bonds_angstrom": {"O203": 0.978}, "iao_charge": 0.44}, {"atom": "H210", "bonds_angstrom": {"Si99": 1.514}, "iao_charge": -0.13}, {"atom": "Si99", "bonds_angstrom": {"H210": 1.514, "O190": 1.625, "Si92": 2.333, "Ge91": 2.364}, "bond_angles_degrees": [105.8, 106.8, 107.4, 107.7, 113.3, 115.3], "iao_charge": 0.72, "iao_charge_in_the_clean_stack": 1.11}, {"atom": "Si98", "bonds_angstrom": {"O203": 1.826, "Ge95": 2.269, "Si90": 2.282}, "bond_angles_degrees": [109.0, 111.1, 126.5], "iao_charge": 0.38, "iao_charge_in_the_clean_stack": 1.08}], "distances_across_the_defect_angstrom": {"Si99–Si98": 3.46}, "new_bonds_angstrom": {"Si99–H210": 1.51, "O203–H209": 0.98}, "largest_move_of_a_host_atom_angstrom": {"within 5 Å": 0.3, "beyond": 0.26}, "hirshfeld_spins": {"Si98": 0.45, "Si99": 0.09}, "hyperfine_couplings_MHz": [{"atom": "Si98", "isotope": "Si-29", "isotropic": -450.9, "principal_values": [-585.0, -386.2, -381.6]}, {"atom": "Si99", "isotope": "Si-29", "isotropic": -170.7, "principal_values": [-194.1, -159.8, -158.3]}, {"atom": "Si85", "isotope": "Si-29", "isotropic": -44.7, "principal_values": [-54.8, -40.1, -39.0]}, {"atom": "H210", "isotope": "H-1", "isotropic": 7.1, "principal_values": [-8.1, -7.2, 36.8]}], "localised_orbitals": [{"eV": -0.69, "spin": "up", "filling": 1.0, "share_on_the_near_atoms": 0.57, "largest_shares": {"Si98": 0.26, "H210": 0.1, "Si85": 0.04, "Si90": 0.04}}, {"eV": 0.67, "spin": "down", "filling": 0.0, "share_on_the_near_atoms": 0.57, "largest_shares": {"Si98": 0.26, "H210": 0.09, "Si90": 0.05, "Ge82": 0.04}}], "included_correction_for_periodic_images_eV": 0.1}, {"charge": "0", "net_spin_moment_mu_B": 0, "atoms": [{"atom": "H209", "bonds_angstrom": {"Si98": 1.481}, "iao_charge": -0.1}, {"atom": "H210", "bonds_angstrom": {"Si99": 1.48}, "iao_charge": -0.14}, {"atom": "Si99", "bonds_angstrom": {"H210": 1.48, "O190": 1.634, "Si92": 2.326, "Ge91": 2.342}, "bond_angles_degrees": [101.1, 102.7, 106.3, 111.3, 115.4, 117.6], "iao_charge": 0.73, "iao_charge_in_the_clean_stack": 1.11}, {"atom": "Si98", "bonds_angstrom": {"H209": 1.481, "O203": 1.648, "Ge95": 2.299, "Si90": 2.316}, "bond_angles_degrees": [98.7, 103.3, 109.9, 111.6, 113.2, 118.6], "iao_charge": 0.66, "iao_charge_in_the_clean_stack": 1.08}], "distances_across_the_defect_angstrom": {"Si99–Si98": 3.71}, "new_bonds_angstrom": {"Si98–H209": 1.48, "Si99–H210": 1.48}, "largest_move_of_a_host_atom_angstrom": {"within 5 Å": 1.18, "beyond": 0.19}, "included_correction_for_periodic_images_eV": 0.0, "near_atoms_angstrom": {"H210": [-0.5, 0.29, -0.56], "H209": [0.7, -0.55, 0.68], "Si98": [1.28, -1.07, -0.58], "Si99": [-1.59, 1.27, -0.79], "O190": [-2.11, 1.74, 0.68], "O108": [-1.03, -2.69, -0.31], "Si90": [-0.26, -2.34, -1.76], "Ge95": [2.49, 0.36, -1.91], "O203": [2.51, -2.03, -0.06], "O200": [1.5, 2.12, 2.01], "Si92": [-0.5, 2.85, -2.1], "Ge91": [-3.12, 0.03, -2.06], "Ge84": [0.96, 1.5, -3.4], "Si105": [2.11, 3.12, 0.85], "Si81": [-1.66, -1.27, -3.38], "Ge103": [3.71, 1.73, -0.25], "O188": [2.43, -2.2, 2.58], "O157": [-0.05, -2.44, 3.43], "Si123": [3.37, -2.19, 1.29], "O152": [4.45, -0.99, 1.5], "Si127": [1.44, -3.02, 3.56]}}], "hydrogen's_vibrations_in_r²SCAN": {"charge": "0", "stretches_with_only_that_bond's_atoms_moving_per_cm": [{"bond": "Si99–H210", "length_angstrom": 1.479, "with_H": {"harmonic": 2227, "anharmonic_fundamental": 2159}, "with_D": {"harmonic": 1603, "anharmonic_fundamental": 1567}}], "harmonic_modes_of_its_H_with_all_other_atoms_held_per_cm": [554, 611, 724, 891, 2169, 2201], "their_zero_point_energy_eV": {"H": 0.443, "D": 0.314}}, "higher_forms_with_the_passivant": {"charge +2": {"r²SCAN": [{"eV_higher": 0.78, "net_spin_moment_mu_B": 0, "new_bonds_angstrom": {"Si98–Si99": 2.6, "O108–H210": 0.97, "O190–H209": 0.98}}, {"eV_higher": 0.98, "net_spin_moment_mu_B": 0, "new_bonds_angstrom": {"O108–H209": 0.97, "O200–H210": 0.97}}]}, "charge 0": {"r²SCAN": [{"eV_higher": 0.33, "net_spin_moment_mu_B": 0, "new_bonds_angstrom": {"Si98–H209": 1.48, "Si99–H210": 1.48}}, {"eV_higher": 1.1, "net_spin_moment_mu_B": 0, "new_bonds_angstrom": {"Si98–Si99": 2.38, "Si98–H210": 1.49, "O203–H209": 0.96}, "broken_bonds_angstrom": {"Si98–O203": 2.81}}, {"eV_higher": 2.13, "net_spin_moment_mu_B": 0, "new_bonds_angstrom": {"Ge82–Si98": 2.61, "Si90–H209": 1.48, "Si99–H210": 1.49}, "broken_bonds_angstrom": {"Ge82–Si90": 3.58}}, {"eV_higher": 2.23, "net_spin_moment_mu_B": 0, "new_bonds_angstrom": {"Si99–H210": 1.5, "O203–H209": 0.98}}]}}, "charges_tried_and_not_held_with_the_passivant": {"r²SCAN": {"−1": "an electron lay in the stack's own empty states, wholly or in part", "−2": "an electron lay in the stack's own empty states, wholly or in part"}}, "run_times": ["r²SCAN relaxation in our DFT code, 38 runs (207 to 209 atoms): 57 to 753 s each on 16 vCPUs (AMD EPYC, AMD EPYC 9755, Intel Xeon).", "search of the defect's forms with the learned potential PET-MAD, 6 runs (207 to 209 atoms): 194 to 295 s each on 16 vCPUs (AMD EPYC, Intel Xeon).", "r²SCAN single point with a search for lower states in our DFT code, 5 runs (207 to 209 atoms): 113 to 232 s each on 16 vCPUs (AMD EPYC, AMD EPYC 9755, AMD EPYC 9R45).", "r²SCAN rough single points on the proposed forms in our DFT code, 12 runs (207 to 209 atoms): 56 to 283 s each on 16 vCPUs (AMD EPYC, AMD EPYC 9R45, Intel Xeon, Intel Xeon 6975P-C).", "relaxations with a learned potential, and not DFT, 15 runs (207 to 209 atoms): 3 to 12 s each on one shared H100.", "HSE06 relaxation in our DFT code, 5 runs (208 to 209 atoms): 292 to 1,694 s each on 16 vCPUs (AMD EPYC, AMD EPYC 9755, Intel Xeon).", "HSE06 single point with a search for lower states in our DFT code, 2 runs (207 to 208 atoms): 31 to 32 s each on one H200.", "HSE06 relaxation in our DFT code (207 atoms): 20 s on one H200.", "HISS single point with a search for lower states in our DFT code (207 atoms): 59 s on one H200.", "HISS single point with a search for lower states in our DFT code, 4 runs (208 to 209 atoms): 46 to 64 s each on one H100.", "TASK single point with a search for lower states in our DFT code, 2 runs (207 to 208 atoms): 99 to 202 s each on 16 vCPUs (AMD EPYC).", "r²SCAN relaxation in our DFT code, 30 runs (209 atoms): 11 to 36 s each on one H100.", "r²SCAN single point with a search for lower states in our DFT code, 4 runs (209 atoms): 11 to 17 s each on one H100.", "HSE06 relaxation in our DFT code, 4 runs (209 atoms): 14 to 26 s each on one H100.", "HSE06 single point with a search for lower states in our DFT code, 3 runs (209 atoms): 36 to 41 s each on one H100.", "TASK single point with a search for lower states in our DFT code, 3 runs (209 atoms): 11 to 17 s each on one H100.", "r²SCAN displacements of hydrogen in our DFT code (209 atoms): 718 s on 16 vCPUs (Intel Xeon 6975P-C).", "HSE06 single point with a search for lower states in our DFT code, 3 runs (209 atoms): 529 to 1,059 s each on 32 vCPUs (AMD EPYC, Intel Xeon)."]}